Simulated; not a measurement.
{"formula": "MgGeTe2", "space_group": "R-3m", "property": "effective masses", "method": {"name": "r²SCAN+rVV10 without spin–orbit coupling or phonons, as the bare bands' conductivity masses, averaged over each edge's carriers at 300 K", "program": "The DFT code and BoltzTraP2 26.3.1", "known_error": "In our tests against HSE06 with spin–orbit coupling, r²SCAN's mean masses were 8% off for the electrons of 12 semiconductors and 13% off for the holes of nine, which were mostly too light."}, "notes": ["A carrier's mass is the harmonic mean over directions.", "The distance to the next band is the least at one k-point, among the states within 0.1 eV of the edge.", "Spin–orbit coupling on its heavy atoms can change the masses markedly.", "Coordinates of k are in the reciprocal axes of the conventional cell."], "caution": "The crystal's structure or ground state is in some doubt; see the notes after the results.", "structure": {"cell": {"a": 4.226, "c": 20.531}, "sites": [["Mg", "3a", 0, 0, 0], ["Ge", "3b", 0, 0, 0.5], ["Te", "6c", 0, 0, 0.2508]], "relaxed_in": "r²SCAN+rVV10", "starting_structure": "a calculated one from the Alexandria database"}, "values": {"electron_mass_mₑ": 0.21, "electron_masses_by_direction_mₑ": {"in the ab plane": 0.22, "along c": 0.2}, "electron_density_of_states_mass_mₑ": 0.68, "effective_density_of_conduction_states_at_300_K_per_cm3": 1.4e+19, "conduction_bottom_at": "zone-boundary point k = (0.5, 0, 0.5)", "distance_to_the_next_conduction_band_eV": 2.54, "hole_mass_mₑ": 0.68, "hole_masses_by_direction_mₑ": {"in the ab plane": 0.7, "along c": 0.63}, "hole_density_of_states_mass_mₑ": 1.3, "effective_density_of_valence_states_at_300_K_per_cm3": 3.9e+19, "valence_top_at": "near k = (0.03, 0.02, 1.5)", "distance_to_the_next_valence_band_eV": 0.87}, "ground_state": {"method": "r²SCAN+rVV10", "program": "dft", "energy_above_hull_meV_per_atom": 80, "magnetic_order": "none"}, "notes_on_the_results": {"notes": ["The remaining notes are on the crystal's structure and ground state.", "In r²SCAN+rVV10, a gap as narrow as this crystal's is often half the real one, or less."]}, "run_times": {"this_property": ["r²SCAN+rVV10 single point with band energies, 7 runs (4 atoms, 242 k-points): from 5 s (bands at 1 k-point) to 15 s (bands at 320 k-points) on 4 vCPUs (AMD EPYC), summing to 73 s.", "BoltzTraP2, band interpolation and Boltzmann transport (4 atoms, 2 bands, 804 irreducible k-points): 34 s on 4 vCPUs (Intel Xeon).", "Together these used 7.1 vCPU-minutes."]}}